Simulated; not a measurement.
{"formula": "YAlTeO6", "space_group": "P-31c", "property": "point defect", "of": {"defect": "Al on Te's site"}, "method": {"name": "HSE06 supercell at one k-point, with the atoms held where r²SCAN left them after a search in PBEsol, and corrected for its size", "program": "VASP 6.6.1, with our DFT code for the band gap and the permittivities, and pydefect 0.10.1 for the correction", "known_error": "This sort of defect wasn't checked systematically, but donors' levels deeper than 0.1 eV were 0.3 eV from measured ones on average, and anion vacancies' 0.5 eV; it binds localised holes less deeply than our study in r²SCAN, by up to 2 eV in the widest gaps."}, "notes": ["Charges from +3 to −3 were calculated, in a supercell of 72 atoms whose images lie 9.8 Å apart. There, at one mean-value k-point, away from Γ, VASP relaxed 24 defect structures with PBEsol, and then, with r²SCAN, the best at each charge that the defect held. A relaxation stops, often at its first step in the second functional, once it is predicted to gain under 4 meV more in the first or 8 meV in the second, and that gain is counted. One that runs out of steps may have up to 50 meV left. The size correction (after Kumagai and Oba) uses a static permittivity of 11.0 to 12.0 by axis.", "VASP then ran HSE06 on seven of the defect's structures and on the perfect cell, with the atoms held. Those are the states that were stable in r²SCAN or might become so, and the hybrid hasn't tested any other charge. The valence-band top is the perfect cell's highest level, moved by r²SCAN's step from its k-point to the true top, and the gap of 5.6 eV is HSE06's by our DFT code. These values leave out spin–orbit coupling, which hardly changes the ground state's gap.", "Each charge's spin was chosen at a k-point that splits degenerate levels, and in PBEsol unless another came close there, so a higher one may be the true one. Only the nearest neighbours are listed, so longer bonds may be left out.", "The remaining notes are on the crystal's structure and ground state.", "The gap in r²SCAN is typically 20 to 30% too narrow, by our tests."], "caution": "Some of these results are doubtful; see the notes after them.", "structure": {"cell": {"a": 5.017, "c": 9.79}, "sites": [["Y", "2b", 0, 0, 0], ["Al", "2c", "1/3", "2/3", 0.25], ["Te", "2d", "2/3", "1/3", 0.25], ["O", "12i", 0.002, 0.3666, 0.1421]], "relaxed_in": "r²SCAN", "starting_structure": "a calculated one from the Alexandria database"}, "values": {"host_band_gap_eV": 5.64, "stable_charges": null, "transition_levels": [{"charges": "+2/+1", "above_valence_band_eV": null, "below_conduction_band_eV": null}, {"charges": "+1/0", "above_valence_band_eV": null, "below_conduction_band_eV": null}, {"charges": "0/-2", "above_valence_band_eV": 1.95, "below_conduction_band_eV": 3.69}, {"charges": "-2/-3", "above_valence_band_eV": 2.45, "below_conduction_band_eV": 3.19}]}, "ground_state": {"method": "r²SCAN", "program": "our DFT code", "energy_above_hull_meV_per_atom": 0, "magnetic_order": "none"}, "notes_on_the_results": {"notes": ["The study in r²SCAN has these doubts. At a charge of +2, but for the move of the valence-band top to HSE06's, holes are bound hardly more deeply than in the perfect crystal, if at all, and may lie on the host. So that charge isn't counted. At a charge of +1, but for the move of the valence-band top to HSE06's, holes are bound hardly more deeply than in the perfect crystal, if at all, and may lie on the host. So that charge isn't counted. By this method a hole also traps itself in the perfect crystal, by 0.84 eV, so no more than the rest of its depth binds it to the defect. Whether a charge more positive than 0 is stable isn't known, since that turns on an energy that this method can't give. The hybrid ran only on its structures, so a level beside a charge of +2 and +1 isn't settled here either.", "As the Fermi level rises through the gap, the defect's charge seems to go from +2 to +1, then 0, then −2, then −3. (+2/+1) isn't settled, and came out 0.71 eV above the valence-band top and 4.93 eV below the conduction-band bottom. (+1/0) isn't settled, and came out 0.78 eV above the valence-band top and 4.85 eV below the conduction-band bottom. (0/−2) lies 1.95 eV above the valence-band top and 3.69 eV below the conduction-band bottom. It takes more than one electron at once, but there the charge −1 lies 0.00 eV higher, so near that a negative U isn't shown. (−2/−3) lies 2.45 eV above the valence-band top and 3.19 eV below the conduction-band bottom.", "Counting from the valence-band top, the study from r²SCAN's energies, in the same gap, has (+2/+1) at 0.68 eV; (+1/0) at 1.03 eV; (0/−2) unsettled at 1.92 eV; (−2/−3) at 2.93 eV. That study's energy at a charge of −2 isn't plain r²SCAN's, whose self-interaction tends to spread a carrier. The trapped hole's energy is taken from its orbital, as calculated in the same structure without that carrier. Not all of that study's levels are settled.", "At a charge of −3, it has 6 O at 1.92 Å, where Te had 6 O at 1.92 Å. At a charge of −2, with one unpaired electron and 73% of the atoms' spin on one O, it has 6 O at 1.87 to 1.98 Å, where Te had 6 O at 1.92 Å. At a charge of 0, with three unpaired electrons and 93% of the atoms' spin on six O, it has 6 O at 1.87 Å, where Te had 6 O at 1.92 Å. At a charge of +1, with four unpaired electrons and 86% of the atoms' spin on six O, it has 6 O at 1.87 Å, where Te had 6 O at 1.92 Å. At a charge of +2, with five unpaired electrons and 83% of the atoms' spin on six O, it has 6 O at 1.85 to 1.92 Å, where Te had 6 O at 1.92 Å.", "At a charge of +1, HSE06 leaves a force of 1.4 eV/Å, net of any in the perfect cell, on an atom, so that state might gain up to some tenths of an eV by relaxing. With self-interaction taken out, the study in r²SCAN traps a hole 2.93 eV from the valence-band top, at a charge of −2. Methods can differ by half an eV or more on such a carrier, even on one structure.", "HSE06 often makes so wide a gap too narrow, by a few tenths of an eV or, in the widest, by over 2 eV, so levels may lie further from one edge or both than is given, and one just inside the true gap may be missed."]}, "run_times": {"this_property": ["Our DFT code, r²SCAN single point (18 atoms, 48 k-points): 6 s on 4 vCPUs (Intel Xeon 6975P-C).", "Our DFT code, HSE06 single point with band energies (18 atoms, 32 k-points, bands at 1 k-point): 27 s on 16 vCPUs (AMD EPYC).", "Our DFT code, r²SCAN single point with band energies (18 atoms, 108 k-points, bands at 4 k-points): 12 s on 4 vCPUs (Intel Xeon 6975P-C).", "Our DFT code, r²SCAN DFPT Γ-point phonons, permittivity and Born charges with their ground state (18 atoms, 48 k-points, further k-points of its own for the field's response): 51 s on 4 vCPUs (AMD EPYC 9R45).", "pydefect, finite-size charge corrections, 40 runs: 1 to 4 s each on 4 vCPUs, summing to 90 s.", "Its runs, timed or not, include those on the perfect crystal, and the semilocal search for the defect's structures."]}}